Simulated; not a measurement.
{"formula": "SrRu2Al10", "space_group": "Cmcm", "property": "electric field gradients and quadrupole couplings", "method": {"name": "r²SCAN", "program": "dft", "known_error": "In our tests on 74 crystals, 83 quadrupole couplings of various elements lay typically 10% from the measured ones, and within 25% four times in five, though small ones can be far off."}, "notes": ["The gradients are for atoms at rest. Vzz is the tensor's principal value of largest size. A coupling is the size of eQVzz/h, for the isotope's tabulated quadrupole moment Q (Stone, IAEA, INDC(NDS)-0833, 2021). A site's number counts its element's sites in the structure's order."], "caution": "Some of these results are doubtful; see the notes after them.", "values": {"sites": {"Sr": {"Vzz_1e21_V_per_m2": -0.45, "asymmetry": 0.03, "isotope": "87Sr", "quadrupole_coupling_size_MHz": 3.32, "highest_NQR_line_MHz": 0.553}, "Ru": {"Vzz_1e21_V_per_m2": 3.57, "asymmetry": 0.67, "isotope": "101Ru", "quadrupole_coupling_size_MHz": 39.8, "highest_NQR_line_MHz": 11.1}, "Al1": {"Vzz_1e21_V_per_m2": -3.89, "asymmetry": 0.02, "Vzz_axis": "along b (towards a neighbouring Ru)", "isotope": "27Al", "quadrupole_coupling_size_MHz": 13.8, "highest_NQR_line_MHz": 4.13}, "Al2": {"Vzz_1e21_V_per_m2": 2.7, "asymmetry": 0.1, "Vzz_axis": "at 65° to its shortest bond (to Al)", "isotope": "27Al", "quadrupole_coupling_size_MHz": 9.56, "highest_NQR_line_MHz": 2.86}, "Al3": {"Vzz_1e21_V_per_m2": 3.39, "asymmetry": 0.04, "Vzz_axis": "at 48° to its shortest bond (to Al)", "isotope": "27Al", "quadrupole_coupling_size_MHz": 12.0, "highest_NQR_line_MHz": 3.6}, "Al4": {"Vzz_1e21_V_per_m2": 0.4, "asymmetry": 0.43, "Vzz_axis": "towards a neighbouring Al", "isotope": "27Al", "quadrupole_coupling_size_MHz": 1.43, "highest_NQR_line_MHz": 0.416}, "Al5": {"Vzz_1e21_V_per_m2": 3.09, "asymmetry": 0.53, "Vzz_axis": "along a", "isotope": "27Al", "quadrupole_coupling_size_MHz": 11.0, "highest_NQR_line_MHz": 3.13}}}, "structure": {"cell": {"a": 9.117, "b": 10.307, "c": 9.183}, "sites": [["Sr", "4c", 0, 0.1203, 0.25], ["Ru", "8d", 0.25, 0.25, 0], ["Al", "8e", 0.229, 0, 0], ["Al", "8f", 0, 0.1636, 0.6012], ["Al", "8f", 0, 0.3775, 0.0489], ["Al", "8g", 0.1497, 0.6285, 0.25], ["Al", "8g", 0.2279, 0.3634, 0.25]], "relaxed_in": "r²SCAN", "starting_structure": "a calculated one from the Alexandria database"}, "ground_state": {"method": "r²SCAN", "program": "dft", "energy_above_hull_meV_per_atom": 1, "magnetic_order": "none"}, "notes_on_the_results": {"notes": ["By Löwdin's projections, Al1's p orbital along the axis of Vzz holds 0.79 electrons, and the two across it 0.63 each on average; Al3's p orbital along the axis of Vzz holds 0.60 electrons, and the two across it 0.76 each on average; Al5's p orbital along the axis of Vzz holds 0.63 electrons, and the two across it 0.77 each on average. These counts move charge from anions to cations, so they compare only between sites with like neighbours, and to about 0.03 electron. In our tests an imbalance of under 0.2 electron followed the gradient poorly.", "At Sr and Ru, a coarser mesh of k-points may change the gradient by up to a quarter, or by 0.04 × 10²¹ V/m² where it is small."]}, "run_times": {"this_property": ["r²SCAN single point with electric field gradients, 2 runs (26 atoms): 9 s (256 k-points) and 13 s (128 k-points) on 16 vCPUs (AMD EPYC).", "r²SCAN single point (26 atoms, 240 k-points): 18 s on 16 vCPUs (AMD EPYC).", "Together these used 11 vCPU-minutes."]}}